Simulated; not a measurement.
{"formula": "V4Fe3Ru2", "space_group": "P-3m1", "property": "relaxed structure and formation energy", "method": {"name": "r²SCAN", "program": "dft", "known_error": "On magnetic metals in our tests, it missed measured formation enthalpies by 0.08 eV per atom and volumes by 2% on average. Its competing phases and elements may have used any of our builds. Put on one zero, their energies agreed within 0.13 meV per atom in nine of ten, but about one magnetic run in fifty ended in another state."}, "notes": ["A learned potential took the relaxation's first steps, and DFT finished it. No distortion of lower symmetry was looked for, except any that an order of spins or orbitals brings, so the crystal may be unstable against one.", "The hull is built from a list of measured and predicted phases of these elements, in the same method. Most of those were relaxed by a learned potential and then loosely by DFT, which in a few left the potential's cell as it was.", "In our tests the cohesive energies of 22 transition metals missed by 0.4 eV per atom on average, and a compound carries its elements' errors in proportion.", "The states at the Fermi level are averaged over about 0.1 eV.", "A label such as V1 counts that element's sites, in the structure's order.", "The formation energy is relative to bcc V, ferromagnetic bcc Fe and hcp Ru.", "Our list of phases has no other structure of this formula, so none was compared.", "r²SCAN puts the magnetic metals Cr, Fe and Co too low in energy beside many of their compounds, so one that has been made can seem unstable, most of all where that element is among its competing phases. In our tests, the formation energies of CoSb, Co₂P, Zr₂Co, HfCo₂, FeGe, FeSi and Cr₃Si lay about 0.1 to 0.2 eV per atom above measured ones, but those of Pt's alloys with Cr or Fe (CrPt₃, FePt, FePt₃ and Fe₃Pt) lay about as far below.", "r²SCAN can give a metal moments that are too large, or that the real one lacks, and can choose the wrong order."], "structure": {"cell": {"a": 4.148, "c": 7.735}, "sites": [["V", "2c", 0, 0, 0.3379], ["V", "2d", "1/3", "2/3", 0.1094], ["Fe", "1a", 0, 0, 0], ["Fe", "2d", "1/3", "2/3", 0.4435], ["Ru", "2d", "1/3", "2/3", 0.78]], "relaxed_in": "r²SCAN", "before_relaxation": {"source": "a calculated one from the Alexandria database", "space_group": "P-3m1", "cell": {"a": 4.15, "c": 7.706}, "sites": [["V", "2c", 0, 0, 0.3385], ["V", "2d", "1/3", "2/3", 0.1096], ["Fe", "1a", 0, 0, 0], ["Fe", "2d", "1/3", "2/3", 0.4393], ["Ru", "2d", "1/3", "2/3", 0.7807]]}}, "values": {"formation_energy_eV_per_atom": -0.143, "energy_above_hull_meV_per_atom": 116, "cohesive_energy_eV_per_atom": 5.17, "band_gap_eV": 0.0, "states_at_fermi_level_per_eV_per_atom": 0.77, "unenhanced_sommerfeld_coefficient_mJ_per_K2_per_mol_of_atoms": 1.81, "density_g_per_cm3": 8.26, "volume_Å3_per_atom": 12.8, "magnetic_order": "ferrimagnetic", "kind_of_order_is_decided_in_this_method": true, "net_moment_μB_per_formula_unit": 5.56, "dimensions_of_bonding": 3, "is_polar": false, "nearest_neighbours_Å": {"V–V": 2.51, "V–Fe": 2.53, "V–Ru": 2.54}, "neighbours": {"V1": "4 V (1 at 2.51 and 3 at 2.98 Å), 7 Fe (3 at 2.53, 1 at 2.61 and 3 at 2.93 Å) and 3 Ru at 2.56 Å", "V2": "4 Fe (3 at 2.54 and 1 at 2.58 Å), 4 Ru (3 at 2.54 and 1 at 2.55 Å) and 6 V (3 at 2.93 and 3 at 2.98 Å)", "Fe1": "8 V (6 at 2.54 and 2 at 2.61 Å) and 6 Ru at 2.94 Å", "Fe2": "7 V (3 at 2.53, 1 at 2.58 and 3 at 2.93 Å), 3 Fe at 2.55 Å and 4 Ru (1 at 2.60 and 3 at 2.95 Å)", "Ru": "7 V (3 at 2.54, 1 at 2.55 and 3 at 2.56 Å) and 7 Fe (1 at 2.60, 3 at 2.94 and 3 at 2.95 Å)"}, "lowest_mixture_of_other_formulas": [{"formula": "VFe7", "space_group": "I4/mmm", "share_of_atoms": 0.381, "formation_energy_eV_per_atom": -0.08, "structure_is_from": "our own calculations"}, {"formula": "V5Ru3", "space_group": "Cmmm", "share_of_atoms": 0.381, "formation_energy_eV_per_atom": -0.367, "structure_is_from": "Alexandria"}, {"formula": "V2Ru", "space_group": "I4/mmm", "share_of_atoms": 0.238, "formation_energy_eV_per_atom": -0.374, "structure_is_from": "OQMD"}], "energy_above_that_mixture_meV_per_atom": 116}, "run_times": {"relaxation_and_ground_state": ["The learned potential PET-OMat, first guess at the structure, which DFT may not use (9 atoms): 14 s on 4 vCPUs (Intel Xeon).", "r²SCAN single point (9 atoms, 108 k-points, spin-polarised): 31 s on 4 vCPUs (Intel Xeon).", "r²SCAN relaxation, 5 runs: from 15 s (9 atoms, 405 k-points, spin-polarised, 6 steps) to 57 s (18 atoms, 225 k-points, spin-polarised, 5 steps) on 16 vCPUs (Intel Xeon), summing to 2.7 min.", "r²SCAN single point, 7 runs (9 atoms, light settings): from 10 s to 36 s (both of those: 450 k-points, spin-polarised) on 4 vCPUs, summing to 2.5 min.", "r²SCAN single point, 10 runs (spin-polarised): from 5 s (18 atoms, 225 k-points, light settings) to 51 s (18 atoms, 288 k-points, light settings) on 16 vCPUs, summing to 4.1 min.", "r²SCAN single point with band energies (9 atoms, 972 k-points, bands at 238 k-points, spin-polarised): 37 s on 16 vCPUs (Intel Xeon).", "Together these used 2.2 vCPU-hours."]}}